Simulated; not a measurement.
{"what": "The passage of one Au atom through monolayer 1T-HfS₂ with one S vacancy in the upper face.", "series": ["Metals through monolayer 1T-HfS₂ with one S vacancy in the upper face (the metal changes)", "Au through openings in monolayer 1T-HfS₂ (the opening changes)", "Au through sheets with one chalcogen vacancy in the upper face (the sheet changes)"], "method": "Plane-wave PAW DFT in our DFT code, with a smooth cutoff about 420 eV, Gaussian smearing of 0.01 eV, a dipole correction and a search for lower electronic states at each minimum and top. Structures, and every value that names no other method, are from r²SCAN+rVV10 on Γ alone, at its own lattice constant. The values of HSE06+rVV10, rev-vdW-DF2, RPBE are single points at those structures, and not their own minima or saddles. HSE06's rVV10 has our DFT code's own fitted damping. RPBE has no dispersion. Each value under energies includes the change that r²SCAN+rVV10 gave on a Γ-centred 3×3 k-mesh. The periodic cell is neutral, with one guest, and the sheet free-standing, with no substrate, metal film or field. Energies are static, with no zero-point or thermal terms, and with collinear spin and no spin–orbit coupling.", "search": "The learned potential PET-MAD-S 1.6 proposed the structures: it dropped the atom on up to ten spots of each face (or of one, where they're alike) and put it at 16 random places in the sheet, all within 2.7 Å of the defect's middle, and relaxed 13 ways through, of which 1 had its minima relaxed in DFT. The minima and tops given here were then relaxed in r²SCAN+rVV10, with every atom free and the cell fixed, the tops by a climbing elastic band. The atom was also dropped into the widest channel in r²SCAN+rVV10 itself. The path is the lowest over all those hops, which may be joined through copies by symmetry. Hops that looked far lower than the highest weren't climbed. No path was tried on which the atom stays behind in place of one of the sheet's, so a lower route may exist.", "lab_check": "The barriers are unchecked, as we found no measured one for a metal's passage through a known opening. Against related measurements, mostly on supported sheets or bulk crystals, r²SCAN+rVV10 missed two of our marks. Taking a top under the free atom's energy plus 0.3 eV as passable, it gave 4 of 5 reported outcomes (3 of them inferred with DFT's help), but not the only one that was blocked, Au at bilayer silica. For K on graphene it gave a binding 46% (0.46 eV) stronger, and a height just over 7% lower, than those on graphite, against marks of 25% and 7%. It met our marks on 6 bond lengths in graphene's holes (1.2% off on average; 4 are EXAFS fits of N-doped carbon powders) and on adatoms' sites and magnetism (5 of 6 right, but not Co's site).", "known_errors": "The search can miss a lower path or minimum. A second one, with other random starts and twice the effort, moved 5 of 58 random cases' barriers by over 0.1 eV: one down by 0.4 eV (53%), and four up by 8 to 14%. Another learned potential led DFT to a barrier over 0.1 eV lower in 2 of 27 (by 4 to 5%), and to such a deeper minimum in 1 of 28 (by 7% of its binding). Cells about twice as large moved 10 barriers by 0.05 eV on average (1.5% of their mean, but 45% of the smallest), and their binding energies by up to 7%, though the cases that depend most on the k-mesh weren't among them. In 4 cases VASP, on the same structures, differed by up to 0.02 eV in the barrier (at most 8%) and up to 0.13 eV in the binding energy (29% of that one).", "definitions": "A minimum counts if the guest has pulled none of the sheet's atoms from its place and lies within 3.5 Å of the defect's axis, or else only where no other was found. A landing is the lowest such one that an atom dropped from that side relaxed into, which can lie within the sheet, or at which the proposed paths stopped at over 1.9 Å from the middle on that side, if the way from there has the same top. A barrier is the path's top over that landing, so it leaves out the energy to get away again afterwards. The binding energy is the free atom's and the empty sheet's, less that of the deepest minimum that counts, which needn't lie on the path. A height is over the sheet's middle plane, as that lies about the atom. The solid metal is fcc Au.", "empty_sheet": {"cell": "Hf16S31", "unstrained_lattice_constant_A": 3.633, "faces_are_alike": false, "widest_straight_channel_radius_to_the_nuclei_A": 2.03, "cell_moment_muB": {"r²SCAN+rVV10": 0.0, "HSE06+rVV10": 0.0, "rev-vdW-DF2": 0.0, "RPBE": 0.0}, "highest_filled_and_lowest_empty_level_from_the_upper_vacuum_eV": {"r²SCAN+rVV10": [-5.13, -4.97], "HSE06+rVV10": [-5.17, -4.81]}, "about": "This is the lowest form that was found from starts near the plain cut. One whose atoms have hopped to other sites could be lower.", "largest_move_as_the_opening_relaxed_A": 0.41}, "free_atom_moment_muB": {"r²SCAN+rVV10": 1.0, "HSE06+rVV10": 1.0, "rev-vdW-DF2": 1.0, "RPBE": 1.0}, "energies": {"barrier_from_above_eV": {"r²SCAN+rVV10": 4.05, "HSE06+rVV10": 4.02, "rev-vdW-DF2": 3.63, "RPBE": 3.48}, "barrier_from_below_eV": {"r²SCAN+rVV10": 0.99, "HSE06+rVV10": 1.0, "rev-vdW-DF2": 0.94, "RPBE": 1.07}, "binding_energy_eV": {"r²SCAN+rVV10": 4.75, "HSE06+rVV10": 4.51, "rev-vdW-DF2": 4.27, "RPBE": 3.36}, "top_over_the_free_atom_eV": {"r²SCAN+rVV10": -0.7, "HSE06+rVV10": -0.49, "rev-vdW-DF2": -0.63, "RPBE": 0.13}, "deepest_minimum_over_the_solid_metal_eV": {"r²SCAN+rVV10": -0.93}, "top_over_the_solid_metal_eV": {"r²SCAN+rVV10": 3.11}, "deepest_minimum_over_an_adatom_on_the_perfect_sheet_eV": {"r²SCAN+rVV10": -3.51, "HSE06+rVV10": -3.5, "rev-vdW-DF2": -3.08, "RPBE": -3.03}, "top_over_an_adatom_on_the_perfect_sheet_eV": {"r²SCAN+rVV10": 0.54, "HSE06+rVV10": 0.52, "rev-vdW-DF2": 0.55, "RPBE": 0.45}}, "rates": {"about": "log₁₀ of the passages a second of an atom at the upper landing, by Arrhenius's law with an assumed, and not calculated, attempt frequency of 10¹³ per second. It leaves out getting away on the far side, and the atom's leaving by easier ways.", "at_100_C": {"r²SCAN+rVV10": -41.7, "HSE06+rVV10": -41.3, "rev-vdW-DF2": -36.0, "RPBE": -34.0, "spread_in_decades": 7.7}, "at_400_C": {"r²SCAN+rVV10": -17.3, "HSE06+rVV10": -17.1, "rev-vdW-DF2": -14.2, "RPBE": -13.1, "spread_in_decades": 4.3}}, "landing_from_above": {"nearest_neighbours_A": {"Hf": [2.8, 2.8, 2.8]}, "guest_hirshfeld_moment_muB": 0.01, "guest_bader_charge_e": -0.6, "largest_move_of_a_sheet_atom_A": 0.21, "cell_moment_muB": {"r²SCAN+rVV10": 1.0, "HSE06+rVV10": 1.0, "rev-vdW-DF2": 1.0, "RPBE": 1.0}, "about_the_moments": "On the finer k-mesh r²SCAN+rVV10 gives the cell 0.78 μB, so these moments, and the splitting of any levels, come partly from the coarser one.", "highest_filled_and_lowest_empty_level_from_the_upper_vacuum_eV": {"r²SCAN+rVV10": [-5.04, -4.91], "HSE06+rVV10": [-5.06, -4.75]}}, "top_of_the_path": {"nearest_neighbours_A": {"S": [2.3, 2.37], "Hf": [2.72]}, "guest_hirshfeld_moment_muB": 0.04, "guest_bader_charge_e": 0.09, "sheet_bonds_opened": ["Hf–S from 2.51 to 3.29 Å"], "largest_move_of_a_sheet_atom_A": 0.71, "cell_moment_muB": {"r²SCAN+rVV10": 1.0, "HSE06+rVV10": 1.0, "rev-vdW-DF2": 1.0, "RPBE": 1.0}, "about_the_moments": "On the finer k-mesh r²SCAN+rVV10 gives the cell 0.55 μB, so these moments, and the splitting of any levels, come partly from the coarser one.", "highest_filled_and_lowest_empty_level_from_the_upper_vacuum_eV": {"r²SCAN+rVV10": [-5.12, -5.02], "HSE06+rVV10": [-5.15, -4.87]}, "energy_of_bending_the_sheet_alone_eV": 1.19}, "structures": {"about": "Cartesian positions in Å, from r²SCAN+rVV10, of the guest and of 24 of the sheet's atoms about its way.", "cell": [[14.533, 0.0, 0.0], [-7.267, 12.586, 0.0], [0.0, 0.0, 17.0]], "empty": ["Hf -2.09 1.21 -0.27", "S -1.76 -1.01 -1.39", "Hf -3.67 4.26 0.06", "S -1.82 3.06 1.38", "S -3.79 2.19 -1.58", "Hf 0.00 -2.41 -0.27", "S 1.74 -3.10 1.38", "S 0.00 -4.37 -1.58", "Hf 2.09 1.21 -0.27", "S 3.56 0.04 1.38", "S 1.76 -1.01 -1.39", "Hf 0.00 4.20 0.01", "S 1.82 3.06 1.38", "S 0.00 2.03 -1.39", "S -1.83 5.25 -1.41", "Hf 3.64 -2.10 0.01", "S 3.79 2.19 -1.58", "S 1.83 5.25 -1.41", "Hf -5.52 1.04 0.06", "S -3.56 0.04 1.38", "S -5.46 -1.04 -1.41", "Hf -3.64 -2.10 0.01", "S -1.74 -3.10 1.38", "S -3.63 -4.21 -1.41"], "landing_from_above": ["Au -0.01 0.00 1.53", "Hf -1.92 1.11 -0.19", "S -1.82 -1.05 -1.49", "Hf -3.64 4.22 0.05", "S -1.80 3.08 1.40", "S -3.72 2.15 -1.49", "Hf 0.00 -2.22 -0.18", "S 1.77 -3.09 1.41", "S 0.00 -4.29 -1.49", "Hf 1.92 1.11 -0.18", "S 3.56 0.01 1.41", "S 1.82 -1.05 -1.49", "Hf 0.00 4.20 -0.03", "S 1.79 3.08 1.40", "S 0.00 2.11 -1.49", "S -1.84 5.25 -1.42", "Hf 3.64 -2.10 -0.03", "S 3.71 2.14 -1.49", "S 1.84 5.24 -1.42", "Hf -5.48 1.04 0.05", "S -3.57 0.01 1.40", "S -5.46 -1.03 -1.42", "Hf -3.64 -2.10 -0.03", "S -1.77 -3.09 1.40", "S -3.62 -4.21 -1.42"], "top_of_the_path": ["Au -1.02 0.47 -2.61", "Hf -2.06 1.32 -0.24", "S -1.87 -1.53 -1.86", "Hf -3.68 4.29 0.10", "S -1.79 3.07 1.40", "S -3.79 2.24 -1.55", "Hf -0.02 -2.47 -0.36", "S 1.71 -3.08 1.35", "S 0.02 -4.49 -1.58", "Hf 2.12 1.23 -0.19", "S 3.58 0.03 1.42", "S 1.72 -0.96 -1.38", "Hf 0.00 4.31 0.04", "S 1.78 3.07 1.43", "S 0.12 2.19 -1.45", "S -1.84 5.28 -1.40", "Hf 3.63 -2.10 0.01", "S 3.81 2.20 -1.51", "S 1.85 5.26 -1.38", "Hf -5.50 1.05 0.05", "S -3.45 -0.01 1.24", "S -5.50 -1.01 -1.48", "Hf -3.69 -2.15 -0.14", "S -1.75 -3.04 1.29", "S -3.67 -4.32 -1.43"]}, "run_times": ["relaxation with r²SCAN+rVV10 in our DFT code (3 atoms): 8 s on 8 vCPUs (AMD EPYC).", "starting structures, relaxed by the learned potential PET-MAD-S 1.6 (47 atoms): 39 s on 4 vCPUs (AMD EPYC).", "r²SCAN+rVV10 relaxations in our DFT code, with searches for lower electronic states, 22 runs (47 to 48 atoms): 51 to 326 s each on 16 vCPUs (AMD EPYC).", "a search for resting places and paths, by the learned potential PET-MAD-S 1.6 (48 atoms): 615 s on 8 vCPUs (AMD EPYC).", "r²SCAN+rVV10 climbing elastic band in our DFT code, with a search for lower electronic states at its top, 2 runs (48 atoms): 344 to 736 s each on 16 vCPUs (AMD EPYC).", "single points in our DFT code, with searches for lower electronic states, by r²SCAN+rVV10, rev-vdW-DF2, RPBE, 5 runs (1 to 48 atoms): 47 to 768 s each on 16 vCPUs (AMD EPYC, Intel Xeon).", "HSE06+rVV10 single point in our DFT code, started from r²SCAN+rVV10's, with searches for lower electronic states, 5 runs (1 to 48 atoms): 10 to 39 s each on one H200.", "single points in our DFT code, with searches for lower electronic states, by r²SCAN+rVV10 (47 atoms): 380 s on 16 vCPUs (AMD EPYC).", "r²SCAN+rVV10 relaxation of the solid metal in our DFT code (1 atoms): 17 s on 8 vCPUs (AMD EPYC)."]}